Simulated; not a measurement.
{"formula": "BaB2Se4", "space_group": "Cc", "property": "point defect", "of": {"defect": "interstitial H"}, "method": {"name": "r²SCAN+rVV10 supercell at one k-point, searched from several starting structures in PBEsol, corrected for its size, and set against HSE06's band edges", "program": "VASP 6.6.1, with our DFT code for the band edges and the permittivity, and pydefect 0.10.1 for the correction", "known_error": "Hydrogen's levels were 0.07 eV from measured ones on average in eight semiconductors; formation energies were 0.5 eV off for Schottky and Frenkel pairs, nearly all in halides, and a like calculation of neutral oxygen vacancies was 0.8 eV off."}, "notes": ["Charges from +1 to −1 were calculated, in a supercell of 56 atoms whose images lie 11.7 Å apart. There, at one mean-value k-point, away from Γ, VASP relaxed eleven defect structures with PBEsol, and then, with r²SCAN+rVV10, the best at each charge that the defect held. A relaxation stops, often at its first step in the second functional, once it is predicted to gain under 4 meV more in the first or 8 meV in the second, and that gain is counted. One that runs out of steps may have up to 50 meV left. The size correction (after Kumagai and Oba) uses a static permittivity of 9.0 to 10.7 by axis.", "Only its likeliest places were calculated, so a lower one may have been missed. Only the nearest neighbours are listed, so longer bonds may be left out. HSE06 often makes so wide a gap too narrow, by a few tenths of an eV or, in the widest, by over 2 eV, so levels may lie further from one edge or both than is given, and one just inside the true gap may be missed. The edges' error also passes into the formation energies of charged states, and of those with a shallow or localised carrier.", "The remaining notes are on the crystal's structure and ground state.", "The gap in r²SCAN+rVV10 is typically 20 to 30% too narrow, by our tests."], "caution": "Some of these results are doubtful; see the notes after them.", "structure": {"cell": {"a": 6.927, "b": 16.517, "c": 6.38, "beta": 112.34}, "sites": [["Ba", "4a", 0, 0.1556, 0], ["B", "4a", 0.0821, 0.4798, 0.9101], ["B", "4a", 0.3109, 0.1352, 0.588], ["Se", "4a", 0.105, 0.2191, 0.5301], ["Se", "4a", 0.2712, 0.4854, 0.7311], ["Se", "4a", 0.3088, 0.0475, 0.7906], ["Se", "4a", 0.4904, 0.1399, 0.4133]], "relaxed_in": "r²SCAN+rVV10", "starting_structure": "a guess, made by putting other elements into another crystal's structure, and relaxing or resizing it with learned potentials"}, "values": {"host_band_gap_eV": 2.92, "stable_charges": [1, -1], "further_charges_may_be_stable": true, "transition_levels": [{"charges": "+1/-1", "above_valence_band_eV": 1.02, "below_conduction_band_eV": 1.91}], "formation_energy_with_fermi_level_at_valence_band_top_eV": {"+1": 0.44, "-1": 2.47}, "formation_energy_with_fermi_level_in_mid_gap_eV": 1.01, "growth_for_these_energies": {"favours_the_defect": "most", "chemical_potentials_from_elements_at_0_K_eV": {"H": -0.71}, "in_equilibrium_with": ["H₂ gas at 1000 K and 1 bar"]}}, "ground_state": {"method": "r²SCAN+rVV10", "program": "our DFT code", "energy_above_hull_meV_per_atom": 0, "magnetic_order": "none"}, "notes_on_the_results": {"notes": ["Aligned by the mean electrostatic potential, HSE06's valence-band top lies 0.29 eV below r²SCAN+rVV10's, and its conduction-band bottom 0.24 eV above r²SCAN+rVV10's, whose gap is 2.39 eV with the supercell's settings. Unless it is said below, a deep level stays put while those edges move, so its depth changes by that edge's shift.", "The level (+1/−1) takes more than one electron at once, but there the charge 0 lies 0.07 eV higher with its hole self-trapped (and its self-interaction taken out), so near that a negative U isn't shown.", "At a charge of +1, it has 1 Se at 1.47 Å. At a charge of −1, it has 1 B at 1.21 Å.", "The following capture's numbers are only for information, and aren't settled, since one of its two states is never stable. At a charge of 0 the defect can capture an electron from the conduction-band bottom, which frees 1.98 eV. The atoms then move, by 5.5 amu^½ Å in mass-weighted distance, and give 0.55 eV to phonons, so the emission peaks at 1.42 eV. Of that relaxation, 0.14 eV is the correction for the cell's size, mostly for the ions' polarisation beyond it. The motion and its forces are only those within the cell. By the forces that set off that motion, the phonons' mean energy is 39 meV, and so the Huang–Rhys factor is 14. That makes the band 0.35 eV wide at half its height in the cold, and 0.43 eV at 300 K. The two states' parabolas cross 0.92 eV up, which is the classical barrier to capture without light. Any error in HSE06's gap passes into these energies. This capture is at the level (0/−1), 0.95 eV above the valence-band top and 1.98 eV below the conduction-band bottom. That isn't among the levels above, since the state at a charge of 0 misses being stable by 0.07 eV where it comes nearest. In that state the hole traps itself. It is shared by two Se, which close from 3.28 to 3.00 Å and hold 38% and 27% of its orbital.", "With the Fermi level at the valence-band top, the formation energy is 1.52 eV at a charge of 0. By these runs that charge is never stable.", "H₂ is taken as no richer than at 1000 K and 1 bar, and all else is at 0 K. With the Fermi level less than 0.45 eV below the conduction-band bottom its energy is below zero, so it would form until it had pushed the Fermi level back."]}, "run_times": {"this_property": ["Our DFT code, r²SCAN single point, 2 runs (14 atoms): 16 s (32 k-points) and 33 s (120 k-points) on 4 vCPUs (AMD EPYC).", "Our DFT code, r²SCAN single point with band energies (14 atoms, 32 k-points, bands at 80 k-points): 21 s on 16 vCPUs (AMD EPYC).", "Our DFT code, r²SCAN single point with band energies, 2 runs (14 atoms, 32 k-points): 22 s (bands at 15 k-points) and 26 s (bands at 25 k-points) on 4 vCPUs (AMD EPYC).", "Our DFT code, HSE06 single point with band energies (14 atoms, 32 k-points, bands at 3 k-points): 2.9 min on 16 vCPUs (AMD EPYC).", "Our DFT code, r²SCAN single point with band energies (14 atoms, 60 k-points, bands at 4 k-points): 22 s on 4 vCPUs (AMD EPYC).", "Our DFT code, r²SCAN DFPT Γ-point phonons, permittivity and Born charges with their ground state (14 atoms, 48 k-points, further k-points of its own for the field's response): 75 s on 16 vCPUs (AMD EPYC).", "pydefect, finite-size charge corrections, 20 runs: 2 to 3 s each on 4 vCPUs, summing to 43 s.", "Its runs, timed or not, include those on the perfect crystal, and any on an element, but not those behind its hull of competing phases."]}}